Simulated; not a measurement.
{"formula": "PuRu2SiC", "space_group": "Cmcm", "property": "Mössbauer parameters", "of": {"nucleus": "99Ru"}, "method": {"name": "r²SCAN", "program": "dft", "known_error": "In our tests its isomer shifts missed 11 measured ones by 0.06 mm/s on average, of a range of 1.9."}, "notes": ["The parameters are for atoms at rest. Velocities are for the γ ray of 89.4 keV. The coupling is eQVzz, for the excited level's tabulated quadrupole moment Q of +231 mb (Stone, IAEA, INDC(NDS)-0833, 2021).", "The hyperfine field rests on the calculated magnetic order, leaves out its orbital and dipolar parts, which can be as large, and isn't given as a value. In our tests on two oxides, with parallel spins, it was 0.9 and 2.9 times the measured one.", "The isomer shift is against Ru metal, from the density at the nucleus by a straight line that is fitted to the measured shifts of 11 sites. Four of those are complex ions, which we calculated in salts of our own choice. We haven't compared this nucleus's calculated couplings with measured ones.", "Spin–orbit coupling is left out, which can move the gradients at and beside Pu. In our tests it moved some heavy elements' by next to nothing, and Bi's in Bi₂Se₃ by over half.", "The gradients are those of the magnetic state, whose order, uneven filling of the orbitals or slight distortion can give a site a gradient or an asymmetry that the structure's symmetry forbids.", "A range runs over a site's atoms, which the magnetic state makes differ.", "The remaining notes are on the crystal's structure and ground state.", "A partly filled 5f shell has several states in r²SCAN, and a calculation can end in one that is up to 0.1 eV per atom above the lowest, with another gap and another ranking of the magnetic orders. In our tests, r²SCAN's volumes for metals with moments on plutonium ran from 6% too small to 10% too large.", "The ground state's moments on plutonium are the spins alone, without the orbital moments that spin–orbit coupling brings. The real moments on plutonium, and their order, may be quite different, and in many such metals they vanish.", "DFT can miss strong correlation in the 5f bands of plutonium, so the real states at the Fermi level may be quite different.", "r²SCAN can give a metal moments that are too large, or that the real one lacks, and can choose the wrong order."], "caution": "The crystal's structure or ground state is in some doubt; see the notes after the results.", "values": {"sites": {"Ru": {"isomer_shift_mm_per_s": -0.1, "quadrupole_coupling_mm_per_s": -0.48, "Vzz_1e21_V_per_m2": -6.18, "asymmetry": {"from": 0.28, "to": 0.42}, "contact_hyperfine_field_T": null}}}, "structure": {"cell": {"a": 3.863, "b": 11.115, "c": 7.071}, "sites": [["Pu", "4c", 0, 0.4473, 0.25], ["Ru", "8f", 0, 0.1648, 0.0571], ["Si", "4c", 0, 0.727, 0.25], ["C", "4a", 0, 0, 0]], "relaxed_in": "r²SCAN", "starting_structure": "a calculated one from the Alexandria database"}, "ground_state": {"method": "r²SCAN", "program": "dft", "energy_above_hull_meV_per_atom": 0, "magnetic_order": "antiferromagnetic", "kind_of_order_is_decided_in_this_method": false}, "notes_on_the_results": {"notes": ["At Ru the calculation gives a contact hyperfine field of size 0.5 to 0.9 T.", "By Löwdin's projections, Ru's d orbitals hold 7.24 electrons, and dxy + dx²−y² − (dxz + dyz)/2 − dz² is −0.13, with z along the axis of Vzz. These counts move charge from anions to cations, so they compare only between sites with like neighbours, and to about 0.03 electron. A positive imbalance makes Vzz more positive, but uneven p orbitals, which aren't counted, often outweigh it.", "The remaining notes are on the crystal's structure and ground state.", "The magnetic order is undecided, since the lowest states are too close to rank with confidence.", "In its magnetic order, a distortion shifts atoms by up to 0.01 Å, which is averaged out in the structure that is given."]}, "run_times": {"this_property": ["r²SCAN single point with electric field gradients, 2 runs (20 atoms, spin-polarised): 16 min (693 k-points) and 19 min (324 k-points) on 32 vCPUs (Intel Xeon).", "r²SCAN single point with electric field gradients, with its SCF unconverged, 2 runs (20 atoms, 324 k-points, spin-polarised): 6.1 to 20 min each on 16 vCPUs.", "r²SCAN single point (20 atoms, 384 k-points, spin-polarised): 5.6 min on 32 vCPUs (Intel Xeon).", "Together these used 28 vCPU-hours."]}}